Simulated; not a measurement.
{"material": "amorphous Ti₀.₆Si₀.₄O₂ on Si", "family": "amorphous insulators on silicon, germanium and other cubic channels", "design": {"channel": "Si", "host": "Ti", "guest": "Si", "share": 0.4, "nitrogen": 0}, "what": "one cell of amorphous Ti₀.₆Si₀.₄O₂", "formula": "Ti21O70Si14", "method": "Quenched from the melt with the learned potential PET-MAD, which also gave the vibrations, and relaxed with its cell in r²SCAN (our DFT code). The gap with vibrations is from one snapshot, so its difference from the gap at rest is noisy. A gap is at Γ. It passes over one filled level for every 20 anions, and up to as many empty ones that are spread over fewer than ten atoms. The optical permittivity is from r²SCAN in VASP.", "check_against_measurements": {"summary": "This method failed its check, against internal photoemission from one group on 12 channels and photoemission from seven groups on silicon. Between channels, a change in the insulator's conduction edge over the channel's valence edge was 0.68 eV off (root mean square), where 0.5 was allowed and predicting no change gives 0.70. A change of insulator was 0.69 eV off for electrons, against 0.64, and 0.87 for holes, against 0.92. Without silica, both were about twice as far off as predicting no change. Against internal photoemission, the conduction edges of insulators other than silica lay 0.5 eV too low on silicon, on average, and 0.5 eV too high on germanium. Barriers for holes were 0.7 eV too high on average, and Al₂O₃'s and HfO₂'s on silicon 0.9 to 2.3 eV too high. Nine of the alloy channels weren't compared, SiGe among them. The channel's gap, which the barrier for electrons subtracts, is unchecked, as are the density, the permittivity and the bonds.", "properties": {}}, "caveats": ["By our own rule, a cell is partly crystallised if its cations' strongest Bragg peak is over half a perfect crystal's. Glassy ones have 0.15 to 0.4 of it, and some lie between.", "The hybrid's gaps of these glasses can miss those of real films by about 2 eV either way. Silica's is 9.9 eV against a measured 8.9 (Afanas'ev and Stesmans, 2000)."], "quench_ps": 13.8, "partly_crystallised": false, "density_g_cm3": 2.631, "optical_permittivity_zz": 3.096, "gap_ev": {"r2scan": 3.79, "hse06": 5.03, "dielectric_dependent_pbe0": 6.537, "dielectric_dependent_pbe0_with_vibrations": 6.335}, "cations": {"Si": {"anions_around": 4.0, "median_bond_angstrom": 1.618}, "Ti": {"anions_around": 4.952, "median_bond_angstrom": 1.867}}, "largest_force_left_ev_angstrom": 0.04, "structure_from_learned_potential": {"lattice_angstrom": [[11.699, 0.0, 0.0], [0.0, 11.699, 0.0], [0.0, 0.0, 11.699]], "sites_fractional": [["Si", 0.594, 0.1533, 0.2646], ["O", 0.1883, 0.9613, 0.4078], ["O", 0.8473, 0.3736, 0.752], ["Si", 0.9431, 0.377, 0.6504], ["O", 0.5928, 0.0385, 0.5366], ["O", 0.1429, 0.3035, 0.8963], ["O", 0.3423, 0.074, 0.5013], ["O", 0.5066, 0.2591, 0.927], ["O", 0.6004, 0.6187, 0.0522], ["O", 0.6889, 0.8338, 0.4515], ["O", 0.6843, 0.3965, 0.9497], ["O", 0.1702, 0.1308, 0.6168], ["O", 0.0274, 0.5331, 0.1571], ["O", 0.0785, 0.5308, 0.3768], ["Ti", 0.717, 0.9882, 0.4445], ["Si", 0.9151, 0.1687, 0.4789], ["Ti", 0.5989, 0.4116, 0.6095], ["O", 0.1944, 0.1643, 0.2933], ["Si", 0.8752, 0.6936, 0.7792], ["Ti", 0.9731, 0.0401, 0.0737], ["O", 0.3158, 0.9146, 0.6551], ["Si", 0.8346, 0.2447, 0.2359], ["Ti", 0.4093, 0.8567, 0.989], ["O", 0.3943, 0.69, 0.6636], ["O", 0.8592, 0.8234, 0.8264], ["O", 0.2812, 0.7524, 0.4875], ["O", 0.2866, 0.3767, 0.7455], ["Ti", 0.8147, 0.4481, 0.8851], ["O", 0.4019, 0.2142, 0.6397], ["O", 0.4133, 0.522, 0.1519], ["O", 0.4339, 0.0175, 0.964], ["O", 0.866, 0.9269, 0.3596], ["Ti", 0.196, 0.1297, 0.4478], ["Si", 0.1642, 0.403, 0.803], ["O", 0.3139, 0.5753, 0.3568], ["Ti", 0.6552, 0.7541, 0.1016], ["O", 0.6203, 0.27, 0.5593], ["O", 0.9999, 0.8779, 0.0037], ["O", 0.5112, 0.1401, 0.1545], ["Ti", 0.4408, 0.1533, 0.0191], ["Si", 0.1312, 0.6601, 0.8492], ["O", 0.8185, 0.0808, 0.521], ["Si", 0.8679, 0.8738, 0.9548], ["Ti", 0.3178, 0.9018, 0.4809], ["Ti", 0.2106, 0.4604, 0.3982], ["Ti", 0.0315, 0.9322, 0.3499], ["O", 0.512, 0.199, 0.3668], ["Ti", 0.3395, 0.6454, 0.2145], ["O", 0.6966, 0.2387, 0.2279], ["O", 0.4484, 0.7387, 0.25], ["Ti", 0.3665, 0.6258, 0.5224], ["Ti", 0.133, 0.8182, 0.0825], ["Si", 0.3326, 0.7927, 0.7319], ["Ti", 0.206, 0.2683, 0.1823], ["O", 0.7006, 0.5198, 0.5681], ["O", 0.9195, 0.4872, 0.571], ["O", 0.1755, 0.712, 0.2028], ["O", 0.7854, 0.7953, 0.0317], ["O", 0.8034, 0.5993, 0.8522], ["O", 0.8356, 0.6432, 0.4314], ["O", 0.1277, 0.7042, 0.979], ["O", 0.4118, 0.8284, 0.8384], ["O", 0.2099, 0.7466, 0.7748], ["O", 0.6566, 0.037, 0.3089], ["O", 0.0306, 0.7842, 0.376], ["O", 0.9055, 0.7087, 0.2223], ["O", 0.4542, 0.4446, 0.5555], ["O", 0.6809, 0.7535, 0.2586], ["Ti", 0.3255, 0.3624, 0.5988], ["O", 0.2368, 0.3028, 0.4768], ["O", 0.174, 0.529, 0.8561], ["O", 0.8347, 0.6866, 0.6482], ["O", 0.2589, 0.1165, 0.8317], ["O", 0.8475, 0.0095, 0.9793], ["O", 0.0279, 0.0932, 0.4407], ["O", 0.4684, 0.4824, 0.9367], ["O", 0.5098, 0.6579, 0.4596], ["O", 0.0863, 0.1072, 0.991], ["O", 0.0672, 0.3945, 0.707], ["O", 0.8998, 0.1418, 0.1665], ["O", 0.3841, 0.6894, 0.0284], ["O", 0.0083, 0.6595, 0.7878], ["O", 0.2531, 0.5063, 0.551], ["Si", 0.189, 0.1791, 0.9331], ["Ti", 0.8263, 0.7687, 0.3414], ["O", 0.0542, 0.9466, 0.1931], ["O", 0.2626, 0.8866, 0.051], ["O", 0.5755, 0.4017, 0.76], ["O", 0.0732, 0.3144, 0.124], ["Si", 0.5567, 0.3838, 0.8948], ["O", 0.8731, 0.2397, 0.3681], ["Ti", 0.5116, 0.1622, 0.5183], ["Si", 0.822, 0.5844, 0.5546], ["Ti", 0.5526, 0.7742, 0.3752], ["Si", 0.9767, 0.4146, 0.1118], ["O", 0.5496, 0.8532, 0.0591], ["O", 0.2492, 0.3869, 0.2596], ["O", 0.2821, 0.2039, 0.0423], ["O", 0.8688, 0.3684, 0.1853], ["Si", 0.4684, 0.5772, 0.0365], ["O", 0.9455, 0.2605, 0.5773], ["O", 0.4545, 0.89, 0.4138], ["Ti", 0.297, 0.0909, 0.6776], ["Ti", 0.0417, 0.6425, 0.2693], ["O", 0.934, 0.4279, 0.9801]]}, "structure_after_r2scan": {"lattice_angstrom": [[11.516, 0.04, 0.019], [0.04, 11.455, 0.031], [0.019, 0.031, 12.05]], "sites_fractional": [["Si", 0.5892, 0.1615, 0.2646], ["O", 0.182, 0.9571, 0.4126], ["O", 0.8534, 0.369, 0.7561], ["Si", 0.9471, 0.3775, 0.655], ["O", 0.5843, 0.0378, 0.5282], ["O", 0.1525, 0.3055, 0.8995], ["O", 0.3405, 0.0747, 0.4972], ["O", 0.5044, 0.2581, 0.9244], ["O", 0.6006, 0.6082, 0.0642], ["O", 0.6875, 0.8348, 0.4486], ["O", 0.6862, 0.3921, 0.9458], ["O", 0.1655, 0.1249, 0.6148], ["O", 0.0445, 0.5308, 0.1433], ["O", 0.0722, 0.5214, 0.3664], ["Ti", 0.7135, 0.992, 0.4404], ["Si", 0.9098, 0.1762, 0.4757], ["Ti", 0.5963, 0.4118, 0.6125], ["O", 0.203, 0.1571, 0.2942], ["Si", 0.8708, 0.7007, 0.7888], ["Ti", 0.9691, 0.0457, 0.0779], ["O", 0.324, 0.9133, 0.6508], ["Si", 0.8312, 0.2536, 0.2387], ["Ti", 0.4151, 0.8548, 0.9819], ["O", 0.4022, 0.6872, 0.6583], ["O", 0.8479, 0.8294, 0.8414], ["O", 0.2757, 0.7495, 0.4914], ["O", 0.2938, 0.3853, 0.7454], ["Ti", 0.8211, 0.4418, 0.8875], ["O", 0.3953, 0.2146, 0.636], ["O", 0.4007, 0.5165, 0.1413], ["O", 0.4477, 0.0176, 0.9568], ["O", 0.8644, 0.9313, 0.3559], ["Ti", 0.1935, 0.1323, 0.4471], ["Si", 0.1687, 0.4026, 0.8041], ["O", 0.3148, 0.5726, 0.3556], ["Ti", 0.6539, 0.7472, 0.1119], ["O", 0.6172, 0.2713, 0.5564], ["O", 0.9961, 0.8776, 0.0144], ["O", 0.5062, 0.1434, 0.1577], ["Ti", 0.4467, 0.151, 0.0192], ["Si", 0.134, 0.6678, 0.8469], ["O", 0.8153, 0.0839, 0.5182], ["Si", 0.8621, 0.8733, 0.9679], ["Ti", 0.3168, 0.9009, 0.4802], ["Ti", 0.2089, 0.4549, 0.3939], ["Ti", 0.0295, 0.9372, 0.3426], ["O", 0.5063, 0.2069, 0.3652], ["Ti", 0.3372, 0.639, 0.2165], ["O", 0.6911, 0.2512, 0.2276], ["O", 0.4548, 0.7289, 0.2438], ["Ti", 0.3678, 0.6237, 0.5221], ["Ti", 0.1409, 0.8216, 0.0791], ["Si", 0.343, 0.792, 0.7289], ["Ti", 0.2153, 0.2593, 0.1836], ["O", 0.7024, 0.5209, 0.5772], ["O", 0.9274, 0.4997, 0.5902], ["O", 0.179, 0.7154, 0.1972], ["O", 0.7882, 0.7863, 0.0447], ["O", 0.8087, 0.5967, 0.8591], ["O", 0.838, 0.6529, 0.4512], ["O", 0.1377, 0.7128, 0.9729], ["O", 0.4217, 0.8277, 0.833], ["O", 0.2176, 0.7474, 0.7709], ["O", 0.6553, 0.0434, 0.308], ["O", 0.0214, 0.782, 0.3591], ["O", 0.8923, 0.6767, 0.2325], ["O", 0.4489, 0.4473, 0.559], ["O", 0.6833, 0.7544, 0.2636], ["Ti", 0.3172, 0.3657, 0.6], ["O", 0.2306, 0.3002, 0.4749], ["O", 0.1669, 0.5312, 0.8543], ["O", 0.8255, 0.6958, 0.6628], ["O", 0.2549, 0.1115, 0.8284], ["O", 0.8384, 0.0109, 0.9934], ["O", 0.0247, 0.1019, 0.4337], ["O", 0.4702, 0.4853, 0.9322], ["O", 0.5112, 0.6534, 0.4546], ["O", 0.081, 0.106, 0.9864], ["O", 0.076, 0.3811, 0.7068], ["O", 0.8959, 0.1467, 0.1726], ["O", 0.3877, 0.6915, 0.0196], ["O", 0.0084, 0.6775, 0.7906], ["O", 0.245, 0.5067, 0.5439], ["Si", 0.1905, 0.1742, 0.9326], ["Ti", 0.8322, 0.7664, 0.3481], ["O", 0.0571, 0.955, 0.1929], ["O", 0.2696, 0.8963, 0.0465], ["O", 0.5751, 0.3976, 0.759], ["O", 0.0788, 0.3038, 0.127], ["Si", 0.5578, 0.383, 0.8907], ["O", 0.8639, 0.249, 0.3689], ["Ti", 0.5037, 0.1655, 0.5124], ["Si", 0.8225, 0.5927, 0.5706], ["Ti", 0.5518, 0.7722, 0.3702], ["Si", 0.9845, 0.4101, 0.1097], ["O", 0.5522, 0.8502, 0.0605], ["O", 0.2533, 0.381, 0.2613], ["O", 0.2836, 0.1926, 0.0399], ["O", 0.8749, 0.3769, 0.1882], ["Si", 0.4671, 0.5747, 0.0347], ["O", 0.9419, 0.2685, 0.5715], ["O", 0.4483, 0.8899, 0.4016], ["Ti", 0.2933, 0.0882, 0.6772], ["Ti", 0.0399, 0.6344, 0.2601], ["O", 0.9396, 0.4157, 0.9821]]}, "run_times": ["r²SCAN and HSE06 on the channel's crystal in our DFT code (8 atoms): 26 s on 16 vCPUs (Intel Xeon).", "melt, quench and vibrations of the glass with PET-MAD, 6 runs (105 atoms): 3,016 to 3,149 s each on 4 vCPUs (AMD EPYC).", "r²SCAN relaxation of the glass in our DFT code, 6 runs (105 atoms): 225 to 812 s each on 16 vCPUs (AMD EPYC, Intel Xeon).", "levels of the glass in our DFT code, once with HSE06 and twice with dielectric-dependent PBE0, 6 runs (105 atoms): 251 to 456 s each on 16 vCPUs (AMD EPYC, Intel Xeon).", "melt and quench of the insulator on the channel with PET-MAD, 10 runs (224 atoms): 830 to 1,392 s each on 16 vCPUs (AMD EPYC, Intel Xeon).", "r²SCAN relaxation of the stack in our DFT code, 10 runs (224 atoms): 126 to 405 s each on 16 vCPUs (Intel Xeon)."]}